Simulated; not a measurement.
{"material": "amorphous SiO₂/largely crystalline HfO₂ with an oxide layer of 75% Sn and 25% Tm", "family": "dipole layers between amorphous silica and largely crystalline hafnia", "design": {"dopant": "Sn", "codopant": "Tm", "share": 25}, "added_cations_1e14_per_cm2": {"Sn": 5.44, "Tm": 1.81}, "method": "Learned potentials made this structure. NEP89 quenched the two films, and PET-MAD relaxed them, and then, with every mass set to 25 u, melted the middle of the stack at 5000 K, held it at 3200 K for 4.5 ps, cooled it to 1400 K in 9 ps and then to 100 K, and relaxed it. r²SCAN in our DFT code at 500 eV (PAW, Γ point, dipole correction) then relaxed it for up to 12 steps, towards 0.12 eV/Å. Atoms tagged 0 stayed where the potentials put them, and those tagged 2 moved as one body. The undoped stacks' and crystalline oxides' values were calculated beforehand in our DFT code, with the same PAW files. A threshold shift is the vacuum step of a blank, which is the same stack with a layer of HfO₂, less this stack's. The learned potential is poor for open 4f shells, so it melted Lu in place of Tm, and only the DFT relaxation tells the two apart. There Tm is trivalent, with its 4f electrons held in the core, so their levels are left out of the gap.", "check_against_measurements": "This method missed its check: for six elements, differences between mean shifts were 0.32 V off, where 0.25 was allowed and predicting no change gives 0.44. That supports a large change's direction, and not its size. The other quantities are unchecked. No measured shift was compared for Sn. No measured shift was compared for Tm.", "limits": "There is no silicon channel, gate metal or fixed charge, and the layer was put at the interface by hand. The potentials have no explicit long-range electrostatics. PET-MAD's energies favour large dipoles more than r²SCAN's do, so it probably exaggerates differences between layers. The slab's free faces can set its gap. The melt's height is fixed by an assumed volume for each oxide, which the added thickness mostly repeats.", "note": "This is one small glass. Its step scatters from glass to glass by 0.6 to 1.2 V, depending on the layer, so only the mean of many is a prediction. A state's shares are as our DFT code divides it among the atoms, and another division would give other shares.", "caution": "Some of these results are doubtful; see the notes after them.", "zero_of_the_shifts": "The blank only adds HfO₂ to HfO₂, which should shift nothing, yet its vacuum step lies 0.26 ± 0.05 V from that of the stack with no layer, for an unknown cause. So the zero of these shifts is unsure by about that much, and those from the blank were mostly more negative than the measured ones. This layer's mean shift is negative from the blank and positive from the stack with no layer, so the calculation doesn't show which way it moves a threshold.", "threshold_shift_of_all_cells_V": {"mean": -0.07, "standard_error": 0.075, "cells": 117, "mean_from_the_stack_with_no_layer": 0.19}, "r2SCAN": {"vacuum_step_hafnia_less_silica_eV": -1.075, "slab_gap_eV": 3.262, "highest_filled_state_shares": {"Si": 0.0, "O": 0.96, "Hf": 0.04, "Sn": 0.0, "Tm": 0.0}, "lowest_empty_state_shares": {"Si": 0.01, "O": 0.61, "Hf": 0.09, "Sn": 0.28, "Tm": 0.01}, "threshold_shift_V": -0.318, "largest_force_left_eV_per_angstrom": 0.072, "dopants": {"Sn": {"effective_coordination_number": 4.82, "oxygen_bond_angstrom": 2.018, "share_of_its_oxygens_on_Si": 0.17, "share_of_its_oxygens_on_Hf": 0.7}, "Tm": {"effective_coordination_number": 4.74, "oxygen_bond_angstrom": 2.209, "share_of_its_oxygens_on_Si": 0.22, "share_of_its_oxygens_on_Hf": 0.67}}, "Si_O_Si_bridges": 45, "oxygens_on_one_Si": 7, "O_O_bonds": 0}, "structure_from_the_learned_potentials": {"cell_angstrom": [10.5, 10.5, 29.0], "elements": "Si O O O O O O O O O Si Si O Si O O O O O Si O O Si Si Si O O Si O O O O O Si Si Si Si O O O Si O Si O O Si O Si O O O O O O O Si Si O O Si O Si Si O O Si O O O O O Si Hf Hf O Hf Hf O O O Hf O Hf O O O O O O O O O O O Hf Hf O O O O O O O O O O O Hf O O O Hf O Hf Hf O Hf O O Hf O Hf Hf O O Hf O O Hf O O Hf Hf O Hf O O O Hf O Hf O O Hf O Sn Tm O O O O Sn Sn Sn O O Sn O Tm O O Sn O O O O O", "tags": "01001000000011111010000110011010001111010101011010101011001001100001111011121212221222222221112211222112122112121211121212221112211121211112122111111111111111111111111", "positions_angstrom": [[1.001, 0.464, 6.148], [0.881, 9.478, 10.032], [0.733, 9.462, 5.521], [10.414, 1.648, 5.807], [2.006, 9.799, 12.523], [9.079, 9.995, 8.485], [3.467, 5.588, 7.36], [7.79, 6.24, 5.16], [2.524, 7.428, 5.535], [0.857, 7.606, 7.473], [3.625, 1.691, 6.612], [9.263, 5.832, 5.743], [7.647, 0.87, 11.945], [2.473, 10.0, 14.066], [5.319, 1.906, 12.933], [0.158, 4.406, 15.593], [7.262, 4.741, 12.188], [1.061, 4.887, 7.71], [9.902, 9.644, 12.194], [0.24, 6.236, 8.103], [2.949, 3.075, 7.098], [9.174, 3.035, 7.84], [0.988, 7.881, 5.87], [8.616, 4.538, 11.376], [2.977, 4.102, 11.104], [4.939, 6.402, 5.212], [7.831, 2.153, 5.782], [8.747, 1.72, 10.984], [0.276, 6.376, 9.682], [4.55, 7.909, 7.292], [5.148, 1.344, 10.417], [6.599, 3.22, 7.84], [0.977, 0.293, 7.754], [2.572, 4.368, 7.973], [5.905, 0.907, 11.806], [0.028, 10.487, 9.08], [0.6, 6.148, 11.243], [7.221, 9.075, 10.348], [10.41, 6.859, 5.15], [3.593, 8.874, 14.528], [3.802, 6.824, 6.327], [7.695, 2.201, 9.878], [9.294, 2.764, 6.216], [8.28, 4.655, 9.763], [5.089, 1.95, 5.944], [5.603, 8.585, 10.677], [2.75, 3.883, 9.507], [7.906, 3.385, 8.817], [2.92, 2.81, 12.109], [3.947, 0.714, 7.845], [3.103, 0.995, 14.06], [9.305, 6.053, 7.367], [10.038, 1.117, 10.202], [6.349, 5.993, 7.322], [1.784, 5.109, 11.553], [3.801, 2.302, 13.407], [7.565, 9.588, 8.816], [6.233, 4.165, 5.385], [0.994, 7.558, 11.879], [6.339, 5.727, 5.715], [6.504, 0.295, 8.59], [4.963, 0.376, 9.083], [0.822, 9.15, 11.636], [2.498, 0.951, 5.7], [7.126, 8.416, 7.797], [6.422, 2.822, 6.253], [9.533, 4.225, 5.49], [9.707, 5.613, 11.862], [5.712, 7.188, 9.642], [1.348, 9.754, 15.195], [4.56, 9.44, 9.724], [5.906, 7.376, 8.027], [1.759, 3.482, 19.724], [10.244, 5.724, 17.536], [8.743, 5.784, 19.032], [8.744, 7.13, 23.421], [5.332, 8.986, 19.55], [1.74, 8.384, 21.837], [3.72, 7.286, 18.748], [1.743, 0.41, 22.031], [3.492, 9.797, 22.32], [5.242, 8.385, 21.839], [7.254, 7.247, 17.14], [10.496, 5.98, 23.844], [3.492, 3.174, 23.792], [8.743, 5.658, 22.035], [10.493, 8.42, 23.793], [5.241, 3.134, 21.835], [6.988, 3.172, 23.791], [6.992, 8.423, 23.796], [3.494, 0.734, 23.845], [3.48, 9.474, 20.294], [8.576, 1.785, 15.482], [6.393, 7.305, 19.04], [3.493, 4.545, 22.32], [10.493, 9.795, 22.323], [1.867, 9.296, 18.02], [3.428, 5.644, 16.069], [10.493, 3.172, 23.79], [6.992, 0.733, 23.85], [1.743, 3.135, 21.835], [7.153, 9.664, 20.179], [0.519, 6.916, 19.593], [3.493, 5.983, 23.848], [6.038, 5.604, 17.261], [8.742, 8.385, 21.839], [5.244, 0.409, 22.031], [5.519, 8.345, 13.998], [9.105, 8.964, 15.021], [5.242, 5.659, 22.032], [1.411, 4.529, 18.016], [6.992, 9.795, 22.325], [5.586, 1.811, 16.303], [1.744, 7.13, 23.419], [5.184, 5.215, 19.111], [4.962, 7.629, 11.91], [10.474, 8.929, 16.401], [8.742, 0.408, 22.036], [4.508, 3.732, 17.822], [5.243, 1.88, 23.419], [4.876, 10.306, 18.18], [8.742, 1.881, 23.42], [5.242, 7.13, 23.421], [6.991, 5.984, 23.845], [3.49, 4.619, 20.164], [8.651, 3.618, 19.591], [8.622, 6.019, 16.276], [10.493, 0.733, 23.846], [1.744, 1.882, 23.419], [5.737, 7.948, 15.985], [10.146, 9.527, 20.072], [2.126, 8.133, 19.652], [6.991, 4.546, 22.32], [2.942, 1.73, 19.339], [10.494, 4.546, 22.32], [5.211, 6.193, 14.051], [6.784, 4.438, 20.075], [9.182, 8.004, 17.935], [9.183, 7.512, 19.911], [1.745, 5.66, 22.029], [8.724, 3.762, 15.715], [3.489, 8.424, 23.791], [8.742, 3.134, 21.837], [8.297, 9.424, 13.302], [1.022, 7.172, 16.649], [5.679, 5.811, 12.166], [3.214, 7.664, 16.527], [7.524, 9.817, 17.465], [10.472, 4.313, 20.288], [6.908, 4.075, 15.028], [5.572, 9.834, 12.084], [4.317, 1.707, 17.811], [5.187, 4.746, 15.592], [7.106, 0.637, 16.064], [9.12, 3.774, 17.639], [3.819, 3.472, 14.554], [8.69, 0.076, 19.025], [7.299, 7.808, 13.096], [2.115, 3.887, 16.104], [9.226, 3.06, 11.767], [4.457, 4.682, 11.229], [1.402, 0.777, 18.243], [6.663, 10.083, 14.435], [2.454, 1.79, 16.817], [0.337, 1.984, 19.363], [7.898, 1.826, 19.176], [10.126, 0.139, 17.478]]}, "structure_after_r2SCAN": {"cell_angstrom": [10.5, 10.5, 29.0], "elements": "Si O O O O O O O O O Si Si O Si O O O O O Si O O Si Si Si O O Si O O O O O Si Si Si Si O O O Si O Si O O Si O Si O O O O O O O Si Si O O Si O Si Si O O Si O O O O O Si Hf Hf O Hf Hf O O O Hf O Hf O O O O O O O O O O O Hf Hf O O O O O O O O O O O Hf O O O Hf O Hf Hf O Hf O O Hf O Hf Hf O O Hf O O Hf O O Hf Hf O Hf O O O Hf O Hf O O Hf O Sn Tm O O O O Sn Sn Sn O O Sn O Tm O O Sn O O O O O", "tags": "01001000000011111010000110011010001111010101011010101011001001100001111011121212221222222221112211222112122112121211121212221112211121211112122111111111111111111111111", "positions_angstrom": [[1.001, 0.464, 6.148], [0.838, 9.431, 9.947], [0.733, 9.462, 5.521], [10.414, 1.648, 5.807], [1.661, 10.088, 12.38], [9.079, 9.995, 8.485], [3.467, 5.588, 7.36], [7.79, 6.24, 5.16], [2.524, 7.428, 5.535], [0.857, 7.606, 7.473], [3.625, 1.691, 6.612], [9.263, 5.832, 5.743], [7.577, 0.918, 11.914], [2.184, 10.243, 13.896], [5.247, 1.971, 12.915], [-0.312, 4.827, 15.22], [7.365, 4.841, 12.261], [1.061, 4.887, 7.71], [9.631, 9.461, 11.929], [0.24, 6.236, 8.103], [2.949, 3.075, 7.098], [9.174, 3.035, 7.84], [0.988, 7.881, 5.87], [8.662, 4.563, 11.382], [3.123, 4.245, 11.088], [4.939, 6.402, 5.212], [7.831, 2.153, 5.782], [8.738, 1.733, 10.972], [0.302, 6.403, 9.681], [4.55, 7.909, 7.292], [5.107, 1.387, 10.376], [6.599, 3.22, 7.84], [0.977, 0.293, 7.754], [2.572, 4.368, 7.973], [5.834, 0.984, 11.778], [0.019, 10.497, 9.06], [0.675, 6.197, 11.235], [7.182, 9.065, 10.357], [10.41, 6.859, 5.15], [3.228, 9.025, 14.264], [3.802, 6.824, 6.327], [7.697, 2.191, 9.856], [9.294, 2.764, 6.216], [8.284, 4.646, 9.776], [5.089, 1.95, 5.944], [5.519, 8.561, 10.616], [2.882, 4.006, 9.503], [7.906, 3.385, 8.817], [2.936, 2.874, 11.949], [3.947, 0.714, 7.845], [2.974, 1.14, 13.93], [9.305, 6.053, 7.367], [10.037, 1.12, 10.201], [6.349, 5.993, 7.322], [1.93, 5.252, 11.544], [3.71, 2.437, 13.319], [7.565, 9.588, 8.816], [6.233, 4.165, 5.385], [1.009, 7.621, 11.889], [6.339, 5.727, 5.715], [6.504, 0.295, 8.59], [4.958, 0.388, 9.066], [0.652, 9.157, 11.539], [2.498, 0.951, 5.7], [7.126, 8.416, 7.797], [6.422, 2.822, 6.253], [9.533, 4.225, 5.49], [9.816, 5.577, 11.847], [5.7, 7.189, 9.62], [1.072, 10.084, 15.033], [4.523, 9.456, 9.675], [5.906, 7.376, 8.027], [1.331, 3.918, 19.379], [9.805, 6.064, 17.147], [8.32, 6.165, 18.664], [8.317, 7.573, 23.078], [4.86, 9.346, 19.246], [1.314, 8.827, 21.494], [3.288, 7.75, 18.479], [1.317, 0.852, 21.688], [3.066, 10.239, 21.977], [4.816, 8.827, 21.496], [6.848, 7.582, 16.94], [10.07, 6.423, 23.502], [3.066, 3.616, 23.449], [8.317, 6.1, 21.692], [10.066, 8.863, 23.45], [4.815, 3.576, 21.492], [6.562, 3.615, 23.448], [6.566, 8.865, 23.453], [3.068, 1.176, 23.502], [3.038, 9.926, 19.966], [8.13, 2.133, 15.172], [5.95, 7.623, 18.847], [3.067, 4.988, 21.977], [10.066, 10.238, 21.98], [1.37, 9.743, 17.737], [2.976, 5.91, 15.853], [10.067, 3.614, 23.447], [6.566, 1.176, 23.507], [1.317, 3.578, 21.492], [6.691, 10.068, 19.842], [0.125, 7.31, 19.356], [3.067, 6.425, 23.505], [5.661, 5.929, 17.064], [8.316, 8.827, 21.496], [4.818, 0.852, 21.688], [5.148, 8.517, 13.874], [8.884, 9.197, 14.66], [4.815, 6.102, 21.689], [0.956, 4.841, 17.615], [6.566, 10.238, 21.982], [5.089, 1.98, 15.893], [1.318, 7.572, 23.076], [4.84, 5.603, 18.894], [4.787, 7.669, 11.811], [10.103, 9.286, 16.15], [8.316, 0.851, 21.693], [4.216, 4.018, 17.49], [4.817, 2.323, 23.076], [4.436, 10.682, 17.883], [8.316, 2.323, 23.077], [4.816, 7.573, 23.078], [6.565, 6.426, 23.502], [3.068, 5.037, 19.809], [8.28, 3.951, 19.238], [8.153, 6.396, 15.943], [10.067, 1.175, 23.503], [1.318, 2.324, 23.076], [5.237, 8.265, 15.885], [9.718, 9.933, 19.74], [1.663, 8.6, 19.345], [6.565, 4.989, 21.977], [2.452, 2.156, 18.958], [10.068, 4.988, 21.977], [4.872, 6.419, 14.039], [6.423, 4.805, 19.781], [8.788, 8.369, 17.645], [8.798, 7.857, 19.62], [1.319, 6.102, 21.686], [8.273, 4.114, 15.345], [3.062, 8.866, 23.448], [8.316, 3.577, 21.494], [7.963, 9.382, 12.949], [0.62, 7.523, 16.399], [5.789, 5.967, 12.347], [2.83, 7.939, 16.276], [7.087, 10.114, 17.15], [10.059, 4.761, 19.938], [6.417, 4.351, 14.774], [5.542, 9.882, 12.012], [3.843, 2.027, 17.434], [4.743, 4.943, 15.536], [6.702, 0.928, 15.726], [8.67, 4.128, 17.264], [3.523, 3.67, 14.376], [8.216, 0.415, 18.691], [7.001, 7.683, 13.007], [1.636, 4.218, 15.685], [9.213, 3.057, 11.77], [4.608, 4.766, 11.36], [0.885, 1.225, 17.91], [6.445, 10.125, 14.259], [1.973, 2.146, 16.448], [-0.157, 2.447, 19.047], [7.464, 2.187, 18.823], [9.639, 0.546, 17.142]]}, "notes_on_the_results": {"known_limit": "Where our DFT code holds a lanthanide's 4f shell in the core, it uses pslibrary's PAW files with an added f projector. That projector was set by agreement with VASP, so a repeat in VASP isn't wholly independent. "}, "run_times": ["melt and quench of 2 cells with the learned potential PET-MAD, 64 runs (167 atoms): 2,134 to 5,450 s each on 4 vCPUs (AMD EPYC, Intel Xeon).", "r²SCAN relaxation in our DFT code, 127 runs (167 atoms): 148 to 1,973 s each on 16 vCPUs (AMD EPYC, Intel Xeon).", "HSE06 single point in our DFT code, 4 runs (167 atoms): 492 to 807 s each on 16 vCPUs (AMD EPYC)."]}